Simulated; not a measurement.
{"formula": "Fr2BiCuBr6", "space_group": "Fm-3m", "property": "effective masses", "method": {"name": "r²SCAN+rVV10 without spin–orbit coupling or phonons, as the bare bands' conductivity masses, averaged over each edge's carriers at 300 K", "program": "The DFT code and BoltzTraP2 26.3.1", "known_error": "Without spin–orbit coupling, masses in compounds of Tl, Pb, Bi, Po or At can be far off, and in our tests on two lead chalcogenides were about four times the measured ones or more."}, "notes": ["The distance to the next band is the least at one k-point, among the states within 0.1 eV of the edge.", "Spin–orbit coupling on its heavy atoms can change the masses markedly.", "The remaining notes are on the crystal's structure and ground state.", "Nearly all the compounds of Fr from which the hull is built are copies of like elements' compounds, so a missing competing phase is likelier than usual.", "r²SCAN binds monovalent Cu in halides too weakly against divalent Cu and the metal, by 0.3 to 0.5 eV for each Cu atom in our tests against measurement. So it makes the real CuCl, CuBr and CuI unstable, and halides with less Cu too stable.", "r²SCAN+rVV10 puts Cu's and Ag's filled d levels too high, so such a compound's gap is typically 1 to 2 eV too narrow, and can close.", "With spin–orbit coupling a gap in r²SCAN+rVV10 is usually too narrow, so it needn't be nearer the real one than the gap without."], "structure": {"cell": {"a": 10.997}, "sites": [["Fr", "8c", 0.25, 0.25, 0.25], ["Bi", "4a", 0, 0, 0], ["Cu", "4b", 0.5, 0.5, 0.5], ["Br", "24e", 0.2607, 0, 0]], "relaxed_in": "r²SCAN+rVV10", "starting_structure": "a guess, made by putting other elements into another crystal's structure, with its cell estimated from like compounds, by learned potentials and a fit to DFT's volumes"}, "values": {"electron_mass_mₑ": 0.3, "electron_density_of_states_mass_mₑ": 0.75, "effective_density_of_conduction_states_at_300_K_per_cm3": 1.6e+19, "conduction_bottom_at": "L", "distance_to_the_next_conduction_band_eV": 2.12, "hole_mass_mₑ": 0.49, "hole_density_of_states_mass_mₑ": 1.4, "effective_density_of_valence_states_at_300_K_per_cm3": 4.2e+19, "valence_top_at": "X", "distance_to_the_next_valence_band_eV": 0.25}, "ground_state": {"method": "r²SCAN+rVV10", "program": "dft", "energy_above_hull_meV_per_atom": 13, "magnetic_order": "none"}, "run_times": {"this_property": ["r²SCAN+rVV10 single point with band energies (10 atoms, 3×3×3 k-mesh, bands at 16 k-points): 41 s on 4 vCPUs (Intel Xeon).", "r²SCAN+rVV10 single point with band energies, 5 runs (10 atoms, 3×3×3 k-mesh): from 7 s (bands at 95 k-points) to 46 s (bands at 320 k-points) on 16 vCPUs, summing to 2.0 min.", "BoltzTraP2, band interpolation and Boltzmann transport (10 atoms, 3 bands, 410 irreducible k-points): 9 s on 4 vCPUs (AMD EPYC).", "Together these used 35 vCPU-minutes."]}}